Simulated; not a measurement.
{"subject": "3C-SiC with Bi on 3.7% of the Si sites (1.8×10²¹ cm⁻³)", "series": ["Dopants on 3.7% of the Si sites of 3C-SiC (1.8×10²¹ cm⁻³)", "Bi on Si in 3C-SiC"], "host": {"name": "3C-SiC", "space_group": "F-43m", "conventional_vectors_ang": {"a": [4.357, 0.0, 0.0], "b": [0.0, 0.0, 4.357], "c": [0.0, -4.357, 0.0]}, "about": "Its lattice was relaxed beforehand in our DFT code, with r²SCAN.", "conduction_edge_at": "X", "valence_edge_at": "Γ"}, "cell": {"about": "One neutral dopant in a periodic cell with the undoped lattice, so the dopants form an ordered array, all of them substitutional, with no pairs, clusters or compensating defects. It doesn't show whether so much can be dissolved, or how much of it would be active in a real sample. In particular, one neutral dopant can't form a negative DX centre by taking another's electron.", "formula": "Si26C27Bi", "nearest_dopants_apart_ang": 9.2, "vectors_ang": [[0.0, 6.535, 6.535], [6.535, 0.0, 6.535], [6.535, 6.535, 0.0]]}, "structure": {"method": "r²SCAN in VASP 6.6.1 (our patched build), on a k-mesh of 3×3×3, through Γ, with our own optimiser. PBEsol first relaxed 6 starts with no symmetry in a cell of 64 atoms: the dopant on its site, with its neighbours moved out or in, with a bond broken in either of two ways, and shaken. r²SCAN then relaxed the lowest few there, each with the symmetry that it nearly had, and the best once more with no symmetry and a bond stretched. The lowest, and up to three others that might be lower at this concentration, were then relaxed in this cell. A form with less symmetry is taken only if it's lower by about 0.03 eV. In r²SCAN, a dopant whose valence differs from the replaced atom's began with a moment, and unless one is given lost it, or was lower without it. A hybrid's own relaxation, which wasn't run, might trap a carrier that this leaves free.", "site": "Si site, beside 4 C", "point_group": "-43m", "keeps_the_site's_symmetry": true, "dopant's_move_ang": 0.0, "bonds_ang": ["C 2.121", "C 2.121", "C 2.121", "C 2.121"], "the_replaced_atom's_bonds_ang": ["C 1.887", "C 1.887", "C 1.887", "C 1.887"], "atoms_near_the_dopant_ang": ["Bi 0.000 0.000 0.000", "C 1.225 -1.225 -1.225", "C 1.225 1.225 1.225", "C -1.225 -1.225 1.225", "C -1.225 1.225 -1.225", "Si 2.216 2.216 -0.004", "Si -2.216 -2.216 -0.004", "Si 2.216 -0.004 2.216", "Si 0.004 -2.216 2.216", "Si -2.216 -0.004 -2.216", "Si 0.004 2.216 -2.216", "Si -0.004 2.216 2.216", "Si -2.216 0.004 2.216", "Si -2.216 2.216 0.004", "Si -0.004 -2.216 -2.216", "Si 2.216 0.004 -2.216", "Si 2.216 -2.216 0.004", "C 3.266 1.087 -1.087", "C -1.087 -3.266 -1.087", "C 3.266 -1.087 1.087", "C 1.087 -3.266 1.087", "C -1.087 -1.087 -3.266", "C 1.087 1.087 -3.266", "C 1.087 -1.087 3.266", "C 1.087 3.266 -1.087", "C -3.266 -1.087 -1.087", "C -1.087 1.087 3.266", "C -1.087 3.266 1.087", "C -3.266 1.087 1.087"]}, "lattice_strain": {"method": "r²SCAN in VASP 6.6.1 (our patched build): the doped cell's stress, less the undoped cell's and corrected for the plane waves' cutoff and the forces left on its atoms, over the host's stiffness. This is the strain that would free the cell, to first order, averaged over the dopant's orientations. It includes the free carriers' own effect. The bands below are at the undoped lattice, and the gap's further change is the undoped host's under this strain, in r²SCAN.", "known_error": "Against measured lattices, for 17 dopants in Si, Ge, diamond, GaAs, GaSb and two oxides, the median error in the strain over the dopants' density was 0.25 Å³, or 9%, with every sign right, which passed our check. In those oxides, Nb's in SrTiO₃ was 1% too large, and Sn's in In₂O₃ 37% too small. It has no layered host.", "mean_linear_strain_percent": 0.757, "linear_strain_over_the_dopants'_density_ang3": 4.23, "gap's_further_change_eV": 0.015}, "bands": {"method": "Each method is a self-consistent run in VASP 6.6.1 (our patched build) on the structure above, with a Gaussian smearing of 0.08 eV and no spin–orbit coupling. Our own script unfolds its orbitals by projecting them on the host's Bloch states. A doped cell's band edge is where most of the weight of the host's edge state has gone, so the dopant's own states may lie in the gap beyond it. Where the dopant splits degenerate states, an edge or valley is the mean of those that fold onto one k-point of the cell. Changes are from the same cell with no dopant, and an edge's own shift is against the mean potential at the cores of the host's atoms beyond the dopant's neighbours. A share on an atom is that of the weight within all the atoms' spheres. Carriers count as free where over half of their orbital (or 35%, if that gives a whole number of them) lies on the host's few states nearest the edge, or nearly all on its nearest dozen, and the edge itself holds some. Two filled orbitals that share one such state evenly count as one. The plane waves reach 430 eV, with the PAW files Bi_d_GW, C_GW and Si_GW. The undoped host's Fermi surface for that many carriers comes from fine k-meshes of its primitive cell, in the same method, at 0 K, and gives the rigid bands' values. The unfolded band's shift and slope at 2 pairs of k-points then give the values with the dopant, and those with the same carriers in a uniform background in its place. Those points lie away from the array's Bragg planes, on HSE06's surface for the nearest of 0.5, 1, 2 or 3 carriers in the cell. An ordered array also slows an orbital just by mixing in the host's states that it folds nearby, as a random alloy wouldn't. So the slope is divided by that which the same mixture of up to 14 of the nearest would have in the rigid bands. The Fermi level and the edges keep the array's repulsion between those states, except among nearly level ones, whose mean is taken. The optical mass is ne²/ε₀ωp², with ωp unscreened, so a measured plasma edge lies lower by about √ε∞. It has no enhancement by phonons. None of these functionals has the carriers' dynamical screening, which narrows a real doped crystal's gap, and only the hybrid has part of their exchange. The array folds host states near the conduction edge onto each other, and the dopant's self-consistent potential mixes them. The scattering potential is the root-mean-square matrix element between those that first become nearly level, about 0.89 eV from the edge and 0.96 Å⁻¹ apart, times the cell's volume. Where a second band is nearly level at the same wavevector, the mean includes the element with it too, which may be zero by symmetry. In the Born approximation the rate of scattering between them goes as its square. It isn't a mobility, and says nothing of scattering between other states. It's left out where the dopant mixes them strongly with further levels. Levels are from the doped cell's valence edge, and their ranges are over the k-points that were run. The dopant's own are the states with over a quarter of their weight on it, within the energies that were looked at.", "known_error": "The masses missed our check against measured plasma energies: for 10 pairs of host and dopant, HSE06's median error was 32%, and the meta-GGAs' 19 to 34%. In HSE06, Mo in In₂O₃ got no mass, and counts as a miss. P in Ge was within 1%, Sn in In₂O₃ about 10% too light, C in GaAs 45% too heavy, and Nb in SrTiO₃ 65% too light. Two labs' masses for Al in ZnO themselves differ by a factor of 1.8. The rise of the absorption edge, or of the Fermi level over the valence edge, missed our check: for 10 donors in oxides and GaN, HSE06's was always above the measured one, by a median of 0.24 eV, or 82%, and the meta-GGAs' by 0.23 to 0.29 eV. It had the right order in 39 of the 41 pairs of one lab's samples that differ by over 0.05 eV. The gap's narrowing by carriers missed our check: for Si in β-Ga₂O₃ and Zn in GaAs, HSE06 gave only about 12% of that inferred from measurements, and the meta-GGAs about 5%. In our tests on F in ZnO and Al in Si, a cutoff of 620 eV with finer grids moved the meta-GGAs' change of gap, Fermi level and mass by at most 1%. For Al in 54 atoms of Si, a finer k-mesh moved HSE06's by 3%, 1% and under 1%. The array's shape matters. For 147 dopants in two shapes of cell, scaled to one concentration, r²SCAN's change of gap differed by a median of 0.012 eV (28% of it), and for one in ten by over 0.04 eV, or more than its own size. Between two shapes of cell, for 120 donors and acceptors in r²SCAN, the dopant's effect on the Fermi level differed by a median of 0.006 eV (2% of its depth), and for one in ten by over 0.04 eV (9%). Its effect on the mass differed by under 4% of the mass for nine in ten.", "HSE06, a screened hybrid": {"k_mesh": "2×2×2, through Γ", "spin": "It was run without spin.", "outcome": "Each dopant gives 1 free electron to the host's conduction band, or 1.8×10²¹ cm⁻³.", "undoped_gap_eV": 2.224, "gap_change_eV": -0.07, "conduction_edge": {"shift_eV": -0.116, "weight_kept_percent": 97, "on_the_dopant_percent": 6.1}, "valence_edge": {"shift_eV": -0.047, "weight_kept_percent": 94, "on_the_dopant_percent": 3.2}, "free_electrons": {"with_the_dopant": {"fermi_level_above_the_conduction_edge_eV": 0.728, "fermi_level_above_the_valence_edge_eV": 2.883, "optical_mass_in_electron_masses": 0.374, "unscreened_plasma_energy_eV": 2.57}, "undoped_in_a_uniform_background": {"gap_change_eV": -0.076, "fermi_level_above_the_conduction_edge_eV": 0.745, "optical_mass_in_electron_masses": 0.363, "unscreened_plasma_energy_eV": 2.61}, "undoped_with_rigid_bands": {"fermi_level_above_the_conduction_edge_eV": 0.728, "optical_mass_in_electron_masses": 0.37, "unscreened_plasma_energy_eV": 2.58, "states_at_the_fermi_level_per_eV_cm3": 4.2e+21}}, "band_at_the_fermi_surface": {"slope_over_the_undoped_band's": 0.99, "at_each_pair_of_k_points": [0.99, 0.99], "with_only_the_seven_nearest_put_down_to_the_array": 0.99, "with_the_array's_own_slowing": 0.97, "weight_kept_percent": 96, "on_the_dopant_percent": 6.2, "mostly_in_its_shell": "d", "on_the_replaced_atom_when_undoped_percent": 2.5}, "scattering_potential_for_electrons_eV_ang3": 2.0, "dopant's_own_levels": [{"shell": "s", "lies": "in the conduction band", "mean_eV": 4.63, "range_eV": [4.5, 4.74], "filled_percent": 0, "on_the_dopant_percent": 34}], "energies_looked_at_eV": [-1.1, 5.7]}, "r²SCAN, a meta-GGA": {"k_mesh": "6×6×6, through Γ", "spin": "It was run without spin.", "outcome": "Each dopant gives 1 free electron to the host's conduction band, or 1.8×10²¹ cm⁻³.", "undoped_gap_eV": 1.72, "gap_change_eV": 0.001, "conduction_edge": {"shift_eV": -0.056, "weight_kept_percent": 97, "on_the_dopant_percent": 6.1}, "valence_edge": {"shift_eV": -0.057, "weight_kept_percent": 95, "on_the_dopant_percent": 2.6}, "free_electrons": {"with_the_dopant": {"fermi_level_above_the_conduction_edge_eV": 0.693, "fermi_level_above_the_valence_edge_eV": 2.414, "optical_mass_in_electron_masses": 0.395, "unscreened_plasma_energy_eV": 2.5}, "undoped_in_a_uniform_background": {"gap_change_eV": -0.016, "fermi_level_above_the_conduction_edge_eV": 0.712, "optical_mass_in_electron_masses": 0.379, "unscreened_plasma_energy_eV": 2.55}, "undoped_with_rigid_bands": {"fermi_level_above_the_conduction_edge_eV": 0.711, "optical_mass_in_electron_masses": 0.38, "unscreened_plasma_energy_eV": 2.55, "states_at_the_fermi_level_per_eV_cm3": 4.3e+21}, "rigid_bands'_change_with_spin_orbit_coupling": {"fermi_level's_depth_eV": 0.0, "optical_mass_percent": 0}}, "band_at_the_fermi_surface": {"slope_over_the_undoped_band's": 0.96, "at_each_pair_of_k_points": [0.96, 0.96], "with_only_the_seven_nearest_put_down_to_the_array": 0.96, "with_the_array's_own_slowing": 0.94, "weight_kept_percent": 95, "on_the_dopant_percent": 6.4, "mostly_in_its_shell": "d", "on_the_replaced_atom_when_undoped_percent": 2.6}, "scattering_potential_for_electrons_eV_ang3": 2.0}, "TASK, a meta-GGA made for band gaps": {"k_mesh": "6×6×6, through Γ", "spin": "It was run without spin.", "outcome": "Each dopant gives 1 free electron to the host's conduction band, or 1.8×10²¹ cm⁻³.", "undoped_gap_eV": 1.99, "gap_change_eV": -0.03, "conduction_edge": {"shift_eV": -0.086, "weight_kept_percent": 97, "on_the_dopant_percent": 6.2}, "valence_edge": {"shift_eV": -0.056, "weight_kept_percent": 95, "on_the_dopant_percent": 2.6}, "free_electrons": {"with_the_dopant": {"fermi_level_above_the_conduction_edge_eV": 0.742, "fermi_level_above_the_valence_edge_eV": 2.702, "optical_mass_in_electron_masses": 0.37, "unscreened_plasma_energy_eV": 2.58}, "undoped_in_a_uniform_background": {"gap_change_eV": -0.053, "fermi_level_above_the_conduction_edge_eV": 0.766, "optical_mass_in_electron_masses": 0.353, "unscreened_plasma_energy_eV": 2.64}, "undoped_with_rigid_bands": {"fermi_level_above_the_conduction_edge_eV": 0.761, "optical_mass_in_electron_masses": 0.356, "unscreened_plasma_energy_eV": 2.64, "states_at_the_fermi_level_per_eV_cm3": 4e+21}}, "band_at_the_fermi_surface": {"slope_over_the_undoped_band's": 0.96, "at_each_pair_of_k_points": [0.96, 0.96], "with_only_the_seven_nearest_put_down_to_the_array": 0.96, "with_the_array's_own_slowing": 0.94, "weight_kept_percent": 95, "on_the_dopant_percent": 6.7, "mostly_in_its_shell": "d", "on_the_replaced_atom_when_undoped_percent": 2.6}, "scattering_potential_for_electrons_eV_ang3": 3.0}, "LAK, a meta-GGA made for gaps and bonding": {"k_mesh": "6×6×6, through Γ", "spin": "It was run without spin.", "outcome": "Each dopant gives 1 free electron to the host's conduction band, or 1.8×10²¹ cm⁻³.", "undoped_gap_eV": 2.132, "gap_change_eV": -0.056, "conduction_edge": {"shift_eV": -0.103, "weight_kept_percent": 97, "on_the_dopant_percent": 6.0}, "valence_edge": {"shift_eV": -0.047, "weight_kept_percent": 95, "on_the_dopant_percent": 2.9}, "free_electrons": {"with_the_dopant": {"fermi_level_above_the_conduction_edge_eV": 0.679, "fermi_level_above_the_valence_edge_eV": 2.755, "optical_mass_in_electron_masses": 0.4, "unscreened_plasma_energy_eV": 2.48}, "undoped_in_a_uniform_background": {"gap_change_eV": -0.06, "fermi_level_above_the_conduction_edge_eV": 0.699, "optical_mass_in_electron_masses": 0.384, "unscreened_plasma_energy_eV": 2.54}, "undoped_with_rigid_bands": {"fermi_level_above_the_conduction_edge_eV": 0.694, "optical_mass_in_electron_masses": 0.387, "unscreened_plasma_energy_eV": 2.53, "states_at_the_fermi_level_per_eV_cm3": 4.4e+21}}, "band_at_the_fermi_surface": {"slope_over_the_undoped_band's": 0.97, "at_each_pair_of_k_points": [0.97, 0.97], "with_only_the_seven_nearest_put_down_to_the_array": 0.97, "with_the_array's_own_slowing": 0.95, "weight_kept_percent": 95, "on_the_dopant_percent": 6.4, "mostly_in_its_shell": "d", "on_the_replaced_atom_when_undoped_percent": 2.6}, "dopant's_own_levels": [{"shell": "s", "lies": "in the conduction band", "mean_eV": 3.82, "range_eV": [3.34, 4.27], "filled_percent": 0, "on_the_dopant_percent": 32}], "energies_looked_at_eV": [-1.1, 5.6]}, "agreement": "The methods agree on the number of free carriers. At the undoped lattice the gap narrows in HSE06, TASK and LAK, and changes by no more than 0.01 eV in r²SCAN. Against the rigid bands', the optical mass changes by no more than 8% in HSE06, r²SCAN, TASK and LAK."}, "run_times": ["PBEsol relaxation of a doped cell in VASP, 6 runs (64 atoms): 138 to 316 s each on 8 vCPUs (AMD EPYC).", "r²SCAN relaxation of a doped cell in VASP (64 atoms): 486 s on 16 vCPUs (AMD EPYC).", "r²SCAN relaxation of a doped cell in VASP (64 atoms): 961 s on 32 vCPUs (AMD EPYC).", "r²SCAN relaxation of a doped cell in VASP (54 atoms): 697 s on 8 vCPUs (AMD EPYC).", "r²SCAN bands of the doped cell in VASP (54 atoms): 402 s on 16 vCPUs (AMD EPYC).", "r²SCAN stress of the doped cell in VASP (54 atoms): 803 s on 16 vCPUs (AMD EPYC).", "r²SCAN stress of the undoped cell in VASP (54 atoms): 946 s on 16 vCPUs (AMD EPYC).", "r²SCAN bands of the undoped cell in VASP (54 atoms): 290 s on 32 vCPUs (AMD EPYC).", "r²SCAN bands of the undoped cell with carriers in a uniform background in VASP (54 atoms): 388 s on 16 vCPUs (AMD EPYC).", "TASK bands of the doped cell in VASP (54 atoms): 469 s on 16 vCPUs (AMD EPYC).", "TASK bands of the undoped cell in VASP (54 atoms): 281 s on 32 vCPUs (AMD EPYC).", "TASK bands of the undoped cell with carriers in a uniform background in VASP (54 atoms): 457 s on 16 vCPUs (AMD EPYC).", "LAK bands of the doped cell in VASP (54 atoms): 478 s on 16 vCPUs (AMD EPYC).", "LAK bands of the undoped cell in VASP (54 atoms): 185 s on 32 vCPUs (AMD EPYC).", "LAK bands of the undoped cell with carriers in a uniform background in VASP (54 atoms): 475 s on 16 vCPUs (AMD EPYC).", "HSE06 bands of the doped cell in VASP (54 atoms): 1,415 s on 32 vCPUs (AMD EPYC).", "HSE06 bands of the undoped cell in VASP (54 atoms): 995 s on 32 vCPUs (AMD EPYC).", "HSE06 bands of the undoped cell with carriers in a uniform background in VASP (54 atoms): 1,065 s on 32 vCPUs (AMD EPYC)."]}